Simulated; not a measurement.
{"formula": "Cs5NaBi2", "space_group": "P6_3/mmc", "property": "lattice thermal conductivity", "of": {"temperature_K": 300}, "method": {"name": "harmonic phonons by finite displacements in r²SCAN+rVV10", "program": "Our DFT code for the forces and phonopy 4.13 for the interpolation, with our own scripts for the force constants and sums", "known_error": "In our tests of r²SCAN, 11 of 136 crystals with a measured structure had an imaginary mode, and in 7 crystals whose lowest mode was at 20i to 73i cm⁻¹, VASP's lay within 9 cm⁻¹ of it."}, "notes": ["The vibrations are calculated without spin–orbit coupling, which can shift them with such heavy atoms.", "The remaining notes are on the crystal's structure and ground state.", "Without spin–orbit coupling, the gap in r²SCAN+rVV10 of a compound of Pb, Bi or Po can be far wider than the real one, as it is in PbTe and Bi₂Te₃.", "With spin–orbit coupling a gap in r²SCAN+rVV10 is usually too narrow, so it needn't be nearer the real one than the gap without."], "caution": "Some of these results are doubtful; see the notes after them.", "structure": {"cell": {"a": 6.72, "c": 22.592}, "sites": [["Cs", "2c", "1/3", "2/3", 0.25], ["Cs", "4e", 0, 0, 0.1267], ["Cs", "4f", "1/3", "2/3", 0.0538], ["Na", "2d", "1/3", "2/3", 0.75], ["Bi", "4f", "1/3", "2/3", 0.6188]], "relaxed_in": "r²SCAN+rVV10", "starting_structure": "a calculated one from the Alexandria database"}, "values": {"conductivity_W_per_m_K": null}, "ground_state": {"method": "r²SCAN+rVV10", "program": "our DFT code", "energy_above_hull_meV_per_atom": 48, "magnetic_order": "none"}, "notes_on_the_results": {"notes": ["No conductivity was calculated, since the Boltzmann equation needs every phonon to be real.", "With so small a gap the electrons are smeared by 0.15 eV, as a metal's are, which can put some of them across it.", "There are imaginary modes at 3 of the 4 wavevectors that were calculated. The lowest calculated mode is 11i cm⁻¹ at Γ. It has 62% of its kinetic energy on Cs and 36% on Bi, and moves the atoms mostly along c. Cs moves furthest. So the crystal would probably distort at 0 K, unless zero-point motion prevents it. Heat can make such a structure stable, which harmonic phonons can't show.", "The remaining notes are on the crystal's structure and ground state.", "Spin–orbit coupling takes the ground state's density of states at the Fermi level from 0.00 to 0.34 per eV per atom."]}, "run_times": {"this_property": ["Our DFT code, r²SCAN+rVV10 single point (16 atoms, 72 k-points): 19 s on 4 vCPUs (AMD EPYC).", "Our DFT code, r²SCAN+rVV10 single point, 61 runs: from 12 s (16 atoms, 256 k-points) to 9.5 min (32 atoms, 128 k-points) on 16 vCPUs, summing to 2.2 h.", "phonopy, phonon spectrum and thermal properties from given force constants (16 atoms): 1 s on 4 vCPUs (AMD EPYC).", "phonopy, phonon density of states from given force constants (16 atoms): 1 s on 4 vCPUs (AMD EPYC).", "Together these used 36 vCPU-hours."]}}